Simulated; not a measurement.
{"material": "amorphous Sb₂₇As₁₈Se₅₅", "nominal_atomic_percent": {"As": 18.0, "Sb": 27.0, "Se": 55.0}, "how_its_cells_were_made": "A learned potential (a NEP) cooled 6 melts of about 100 atoms (starting temperature 1200 K) at 0.7 K/ps, under 0.3 GPa, and another, PET-MAD, annealed them. VASP, in r²SCAN+rVV10 without spin, then relaxed each glass's atoms and volume at 0 K. The melts were cooled under a load, which was chosen to bring six trial glasses near their measured densities. So fast a quench leaves more disorder than a real glass has, and the composition may really crystallise or unmix.", "cell": "Number 5 of 6. One cell's values scatter about the glass's.", "atoms_in_the_cell": {"As": 18, "Sb": 26, "Se": 54}, "structure": {"method": "A learned potential's quench, last relaxed in r²SCAN+rVV10 by our DFT code.", "cubic_cell_side_angstrom": 14.24, "positions_angstrom": {"As": [[11.24, 5.9, 7.36], [8.41, 4.91, 2.1], [7.74, 7.19, 9.82], [11.58, 6.38, 0.3], [3.55, 7.78, 2.85], [9.08, 6.11, 11.65], [7.18, 9.13, 11.35], [12.7, 6.54, 10.22], [7.56, 10.81, 5.55], [5.58, 8.61, 8.0], [7.89, 11.19, 14.13], [13.69, 9.33, 6.37], [9.74, 6.94, 1.88], [1.82, 4.47, 0.3], [12.26, 5.44, 3.77], [12.06, 1.7, 3.03], [11.07, 7.18, 5.24], [9.33, 3.17, 0.61]], "Sb": [[4.39, 9.79, 14.2], [13.63, 1.7, 11.48], [1.77, 6.98, 11.68], [5.06, 1.21, 8.84], [10.64, 11.07, 7.88], [3.9, 13.74, 2.56], [8.95, 11.86, 2.25], [6.87, 0.53, 5.16], [11.4, 13.03, 13.89], [2.45, 13.12, 12.62], [3.55, 2.68, 4.31], [9.13, 3.98, 4.52], [1.09, 11.0, 3.2], [2.64, 6.6, 7.47], [12.73, 13.16, 5.65], [4.49, 1.99, 13.46], [5.69, 5.37, 0.93], [7.32, 12.6, 9.01], [8.43, 2.51, 10.71], [2.6, 11.21, 6.73], [1.5, 0.47, 8.62], [14.05, 10.4, 13.64], [11.32, 0.23, 9.23], [5.63, 5.55, 10.36], [0.25, 3.09, 5.99], [9.99, 9.62, 13.34]], "Se": [[4.32, 0.3, 5.47], [0.29, 10.99, 7.93], [3.72, 11.17, 2.92], [2.06, 2.03, 0.23], [1.42, 8.98, 5.0], [9.7, 1.5, 2.4], [6.63, 3.48, 8.99], [12.37, 10.65, 4.83], [10.92, 7.71, 9.02], [2.12, 5.32, 9.66], [2.99, 3.61, 6.63], [14.04, 8.44, 10.76], [0.64, 12.72, 0.34], [12.97, 2.46, 9.12], [4.67, 13.56, 14.15], [6.73, 3.17, 5.1], [7.29, 4.72, 12.5], [3.81, 5.36, 2.82], [11.27, 10.68, 1.19], [9.55, 12.0, 10.15], [8.57, 9.74, 3.69], [10.01, 13.03, 6.36], [11.94, 2.05, 5.39], [1.09, 2.0, 3.79], [3.74, 4.92, 13.18], [11.57, 3.96, 0.15], [8.75, 6.47, 5.34], [6.35, 0.02, 10.78], [10.01, 4.48, 10.14], [0.11, 13.57, 10.51], [13.59, 5.93, 8.02], [12.34, 13.54, 3.11], [12.33, 11.47, 12.01], [9.19, 1.42, 8.41], [2.72, 10.66, 12.09], [3.0, 1.97, 10.19], [3.26, 8.93, 8.68], [13.19, 6.84, 2.03], [5.71, 8.26, 2.04], [1.33, 12.94, 4.93], [5.23, 6.18, 7.48], [8.79, 13.31, 13.46], [5.9, 2.69, 1.26], [8.66, 9.52, 7.28], [0.24, 5.12, 12.75], [5.84, 10.76, 10.14], [2.33, 8.36, 0.77], [5.52, 9.42, 5.71], [11.16, 0.92, 11.84], [5.31, 8.04, 12.36], [3.31, 12.84, 8.78], [8.3, 7.91, 0.24], [6.53, 13.76, 2.74], [0.12, 5.51, 4.9]]}}, "density": {"method": "The volume that VASP's r²SCAN+rVV10 gave after the learned potential's quench.", "known_error": "It was about 4% under the measured density in 32 chalcogenide glasses and films.", "g_per_cm3": 5.05}, "thermal_conductivity": {"method": "Calculated by the harmonic theory of Allen and Feldman, in r²SCAN+rVV10 without spin, by our plane-wave PAW DFT code. That relaxed the cell's atoms again at its volume, to 0.003 eV/Å, and found its force constants by perturbation theory, at 300 eV and Γ. They were interpolated to 4×4×4 wavevectors. The long-ranged forces of the Born charges are left out in this cell, where the filled and empty levels at that k-point, which may be a defect's, lie within 0.5 eV, and the levels there are smeared by 0.05 eV. A mode's diffusivity sums its couplings to the others by the heat flux, and we gave that sum's delta function a Gaussian's standard deviation of 0.36 meV, which is four spacings of the lower half of the modes. The modes have Bose–Einstein statistics, and the structure is frozen at every temperature. Anharmonicity, the long free paths of sound waves, any electrons' heat and a film's interfaces are left out.", "known_error": "It usually reads low, and it failed its check on changes. For about 35 chalcogenide glasses and films at room temperature, it gave a median of about 0.75 of the measured value, and 0.6 to 1.15 for eight in ten. Most bulk selenides read about 0.7, as did Ge₂Sb₂Te₅, the best-measured film, while one laboratory's films and two Te-rich glasses mostly read high. It followed the changes among bulk Ge–Ga–Se glasses, but among like tellurides it did worse than assuming none. Other temperatures are unchecked, and many such glasses soften or crystallise below 600 K.", "at_300_k_w_per_m_k": 0.163, "along_x_y_and_z_at_300_k_w_per_m_k": [0.183, 0.175, 0.131], "by_temperature_w_per_m_k": {"100 K": 0.149, "150 K": 0.157, "200 K": 0.16, "250 K": 0.162, "300 K": 0.163, "400 K": 0.164, "500 K": 0.164, "600 K": 0.164}}, "run_times": ["r²SCAN+rVV10 relaxation, perturbation theory and Allen–Feldman sums in our DFT code (98 atoms): 1,042 s on 16 vCPUs (AMD EPYC)."]}